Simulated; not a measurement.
{"formula": "K2PaTaO6", "space_group": "P4mm", "property": "spin–orbit splittings at the band edges", "method": {"name": "r²SCAN with spin–orbit coupling", "program": "dft", "known_error": "In our tests on 11 semiconductors with no atom heavier than tellurium, r²SCAN's split-off energies were typically 5% under the measured ones (in Carrier and Wei, arXiv:cond-mat/0403409), while its gaps are usually too narrow, and its spin splittings have had only one test against measurement (Sakano et al., arXiv:1205.3005)."}, "notes": ["The bands, and so the gap, were made self-consistent with spin–orbit coupling, with no atom moved.", "Coordinates of k are in the reciprocal axes of the conventional cell.", "The remaining notes are on the crystal's structure and ground state.", "Few compounds of Pa have been made, so a missing competing phase is likelier than usual.", "Where empty 5f levels set the gap, that in r²SCAN can be far narrower than a hybrid functional's, and we haven't tested it against measurement.", "With spin–orbit coupling a gap in r²SCAN is usually too narrow, so it needn't be nearer the real one than the gap without."], "values": {"r²SCAN_gap_without_the_coupling_eV": 3.53, "r²SCAN_gap_with_the_coupling_eV": 3.27, "valence_top_at": "near k = (0.5, 0.4, 0)", "conduction_bottom_at": "near k = (0.25, 0, 0.5)", "valence_spin_splitting_meV": 110, "valence_spin_splitting_coefficient_α_eV_Å": 0.55, "conduction_spin_splitting_meV": 19}, "structure": {"cell": {"a": 5.869, "c": 4.303}, "sites": [["K", "2c", 0.5, 0, 0], ["Pa", "1a", 0, 0, 0.4802], ["Ta", "1b", 0.5, 0.5, 0.5333], ["O", "1a", 0, 0, 0.979], ["O", "1b", 0.5, 0.5, 0.9596], ["O", "4d", 0.2625, 0.2625, 0.4723]], "relaxed_in": "r²SCAN", "starting_structure": "a calculated one from the Alexandria database"}, "ground_state": {"method": "r²SCAN", "program": "dft", "energy_above_hull_meV_per_atom": 18, "magnetic_order": "none"}, "notes_on_the_results": {"notes": ["Without the coupling, the valence edge at Z has three levels within 229 meV. With it, the second pair of levels there lies 217 meV lower than the first, and the third 234 meV lower. The closest fit to one threefold level has a split-off energy of 24 meV. That doesn't count as a value, since unrelated levels can fit so small an energy by chance.", "Without the coupling, the conduction edge at Z has three levels within 410 meV. With it, the second pair of levels there lies 388 meV higher than the first, and the third 715 meV higher. The closest fit to one threefold level has a split-off energy of 427 meV, with the reverse of the coupling's sign in p orbitals. That doesn't count as a value, since they may be unrelated f levels of Pa.", "Spins at the valence edge: the band's two branches lie 112 meV apart. The edge lies 0.112 Å⁻¹ from M, where time reversal makes them meet, and 33 meV higher than the band there. Near M they part by 2αk, with a linear coefficient α of 0.55 eV Å across [0 0 1] and next to nothing along it. The spins circle round the point at right angles to k, in Rashba's pattern. Their component along any one axis makes up at most 50% of their squared length, with each direction of k weighted by its splitting squared. Rashba's pattern makes up 100% of the spins' squared length, with the same weights.", "Spins at the conduction edge: the band's two branches lie 19 meV apart. The edge is a valley away from the k-points at which time reversal makes them meet, so it has no linear coefficient."]}, "run_times": {"this_property": ["r²SCAN+SOC single point with band energies (10 atoms, 72 k-points, with a search for the band edges over many further k-points): 8 s on 16 vCPUs (AMD EPYC)."]}}